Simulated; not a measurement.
{"formula": "Ta2IrTe6", "space_group": "C2/m", "property": "relaxed structure and formation energy", "method": {"name": "r²SCAN+rVV10", "program": "dft", "known_error": "On layered crystals in our tests, it missed measured formation enthalpies by 0.08 eV per atom and volumes by 1.9% on average. Its competing phases and elements may have used any of our builds. Put on one zero, their energies agreed within 0.13 meV per atom in nine of ten, but about one magnetic run in fifty ended in another state."}, "notes": ["A learned potential took the relaxation's first steps, and DFT finished it. No distortion of lower symmetry was looked for, except any that an order of spins or orbitals brings, so the crystal may be unstable against one.", "The values with spin–orbit coupling rest on a further run, with no atom moved. All the others leave it out.", "The hull is built from a list of measured and predicted phases of these elements, in the same method. Most of those were relaxed by a learned potential and then loosely by DFT, which in a few left the potential's cell as it was.", "In our tests the cohesive energies of 22 transition metals missed by 0.4 eV per atom on average, and a compound carries its elements' errors in proportion.", "The states at the Fermi level are averaged over about 0.1 eV.", "A label such as Te1 counts that element's sites, in the structure's order.", "The formation energy is relative to fcc Ir, bcc Ta and trigonal Te.", "Our list of phases has no other structure of this formula, so none was compared."], "structure": {"cell": {"a": 15.069, "b": 3.637, "c": 9.053, "beta": 105.01}, "sites": [["Ir", "2a", 0, 0, 0], ["Ta", "4i", 0.3159, 0, 0.621], ["Te", "4i", 0.1282, 0, 0.5692], ["Te", "4i", 0.1796, 0, 0.133], ["Te", "4i", 0.4948, 0, 0.2085]], "relaxed_in": "r²SCAN+rVV10", "before_relaxation": {"source": "a calculated one from the Alexandria database", "space_group": "C2/m", "cell": {"a": 15.483, "b": 3.638, "c": 9.145, "beta": 105.44}, "sites": [["Ir", "2a", 0, 0, 0], ["Ta", "4i", 0.315, 0, 0.6193], ["Te", "4i", 0.1303, 0, 0.5716], ["Te", "4i", 0.1769, 0, 0.1333], ["Te", "4i", 0.4992, 0, 0.2117]]}}, "values": {"formation_energy_eV_per_atom": -0.335, "energy_above_hull_meV_per_atom": 87, "cohesive_energy_eV_per_atom": 4.7, "band_gap_eV": 0.0, "states_at_fermi_level_per_eV_per_atom": 0.44, "unenhanced_sommerfeld_coefficient_mJ_per_K2_per_mol_of_atoms": 1.04, "density_g_per_cm3": 9.14, "volume_Å3_per_atom": 26.63, "magnetic_order": "none", "formation_energy_with_spin_orbit_eV_per_atom": -0.335, "band_gap_with_spin_orbit_eV": 0.0, "states_at_fermi_level_with_spin_orbit_per_eV_per_atom": 0.45, "dimensions_of_bonding": 2, "is_polar": false, "nearest_neighbours_Å": {"Ir–Te": 2.64, "Ta–Te": 2.75}, "neighbours": {"Ir": "6 Te (4 at 2.64 and 2 at 2.66 Å) [IrTe₆ octahedron, angles 84 to 96°]", "Ta": "6 Te at 2.75 to 2.87 Å and 4 Ta (2 at 3.13 and 2 at 3.64 Å) [TaTe₆ octahedron, angles 76 to 111°]", "Te1": "3 Ta (1 at 2.75 and 2 at 2.78 Å)", "Te2": "1 Ir at 2.66 Å and 2 Ta at 2.86 Å", "Te3": "2 Ir at 2.64 Å and 1 Ta at 2.87 Å"}, "shortest_distances_of_other_pairs_Å": {"Ir–Ir": 3.64}, "lowest_mixture_of_other_formulas": [{"formula": "TaIrTe4", "space_group": "Pmn2_1", "share_of_atoms": 0.667, "formation_energy_eV_per_atom": -0.42, "structure_is_from": "the Materials Project"}, {"formula": "TaTe2", "space_group": "C2/m", "share_of_atoms": 0.333, "formation_energy_eV_per_atom": -0.428, "structure_is_from": "the Materials Project"}], "energy_above_that_mixture_meV_per_atom": 87}, "notes_on_the_results": {"notes": ["Through its 6 Te, Ir shares edges with 2 Ir and 4 Ta. Through its 6 Te, Ta shares edges with 2 Ir and 4 Ta.", "The strongest bonds, judged by their lengths, form layers, and the shortest contact between those is Te–Te at 3.57 Å.", "No lower state came from starting with parallel or opposed spins."]}, "run_times": {"relaxation_and_ground_state": ["The learned potential PET-MAD, first guess at the structure, which DFT may not use (9 atoms): 14 s on 4 vCPUs (AMD EPYC).", "r²SCAN+rVV10 single point, 5 runs (9 atoms): from 13 s (144 k-points, light settings) to 16 s (36 k-points, spin-polarised) on 4 vCPUs (AMD EPYC), summing to 72 s.", "r²SCAN+rVV10 single point, 8 runs (spin-polarised, light settings): from 9 s (9 atoms, 144 k-points) to 34 s (18 atoms, 72 k-points) on 16 vCPUs (AMD EPYC), summing to 1.9 min.", "r²SCAN+rVV10 relaxation, 2 runs (9 atoms): 17 s (160 k-points, 8 steps) and 30 s (432 k-points, 6 steps) on 16 vCPUs (AMD EPYC).", "r²SCAN+rVV10 single point with band energies (9 atoms, 240 k-points, bands at 282 k-points): 14 s on 16 vCPUs (AMD EPYC).", "r²SCAN+rVV10 single point with density of states (9 atoms, 96 k-points, 768-point k-mesh for the density of states): 17 s on 16 vCPUs (AMD EPYC).", "r²SCAN+rVV10+SOC single point with density of states (9 atoms, 96 k-points, 768-point k-mesh for the density of states): 39 s on 16 vCPUs (AMD EPYC).", "Together these used 68 vCPU-minutes."]}}